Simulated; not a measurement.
{"formula": "K2Hf(PO4)2", "space_group": "P-3", "property": "elastic stiffness", "method": {"name": "r²SCAN, from the stresses under strains of about 1% with the atoms relaxed, at 0 K", "program": "dft", "known_error": "In our tests of r²SCAN on semiconductors and insulators without moments, the bulk modulus was typically 6% from the measured one (167 crystals), and the shear modulus 4%, mostly too high (57)."}, "notes": ["The constants are the independent ones, in Voigt's notation, with x along a and y in the plane of a and b.", "The first three moduli are a polycrystal's, as Hill's means of Reuss's and Voigt's bounds, and they give the sound speeds and the Debye temperature. The hydrostatic bulk modulus is a single crystal's, in the limit of zero pressure. The minimum conductivity is Cahill's estimate of what vibrations alone would carry in the same solid fully disordered, at high temperature, and isn't the crystal's.", "An elastically stable crystal can still have unstable vibrations.", "The values leave out spin–orbit coupling.", "The remaining notes are on the crystal's structure and ground state.", "The gap in r²SCAN is typically 20 to 30% too narrow, by our tests."], "structure": {"cell": {"a": 5.154, "c": 9.026}, "sites": [["K", "2d", "1/3", "2/3", 0.3495], ["Hf", "1a", 0, 0, 0], ["P", "2d", "1/3", "2/3", 0.8069], ["O", "2d", "1/3", "2/3", 0.6396], ["O", "6g", 0.0867, 0.3599, 0.8661]], "relaxed_in": "r²SCAN", "starting_structure": "a calculated one, made by putting other elements into a structure from the Materials Project or the Crystallography Open Database and relaxing it with the learned potential PET-OMat"}, "values": {"bulk_modulus_GPa": 44.1, "shear_modulus_GPa": 25.8, "young_modulus_GPa": 64.8, "poisson_ratio": 0.26, "elastically_stable": true, "elastic_constants_GPa": {"C11": 82.8, "C12": 3.1, "C13": 36.1, "C33": 97.7, "C44": 18.8, "C14": 5.7, "C15": 0.6}, "density_g_per_cm3": 3.57, "hydrostatic_bulk_modulus_GPa": 42.3, "bulk_modulus_bounds_GPa": [42.3, 46.0], "shear_modulus_bounds_GPa": [23.6, 28.0], "universal_anisotropy_index": 1.0, "bulk_over_shear_modulus": 1.71, "young_moduli_along_x_y_z_GPa": [66.6, 66.6, 67.4], "linear_compressibilities_along_x_y_z_per_TPa": [10.6, 10.6, 2.37], "longitudinal_sound_speed_km_per_s": 4.69, "transverse_sound_speed_km_per_s": 2.69, "mean_sound_speed_km_per_s": 2.99, "debye_temperature_K": 353, "minimum_lattice_thermal_conductivity_W_per_m_K": 0.88}, "ground_state": {"method": "r²SCAN", "program": "dft", "energy_above_hull_meV_per_atom": 0, "magnetic_order": "none"}, "run_times": {"this_property": ["r²SCAN relaxation in a fixed cell for the elastic constants, 5 runs (13 atoms, 150 k-points): from 14 s (2 steps) to 34 s (6 steps) on 16 vCPUs (Intel Xeon), summing to 2.0 min."]}}